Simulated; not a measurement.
{"formula": "Sr2CuO2Br2", "space_group": "I4/mmm", "property": "Bader charges", "method": {"name": "r²SCAN+U+rVV10 (U = 3 eV on Cu), with Bader's analysis of the density", "program": "our DFT code", "known_error": "In our tests on over 100 crystals, our DFT code's and VASP's mean charges of an element differed by 0.01 e in the median, and by about 0.3 e at most, in perchlorates, where our DFT code's match a calculation with all the electrons."}, "notes": ["A Bader charge is not an oxidation state: in a salt it's usually smaller, and in an alloy it also counts how the atoms share the space.", "Our own script averages the atoms' charges, and gives any maximum of the density on a bond between two like atoms of a non-metal or metalloid to those atoms.", "The remaining notes are on the crystal's structure and ground state.", "In our tests on ten oxides and oxychlorides of divalent Cu, the gap in r²SCAN with a U missed measured ones by 0.4 eV on average, and was from 1.0 too narrow to 0.4 too wide.", "r²SCAN+U+rVV10 can choose the wrong magnetic order, or give one to a crystal that really has none."], "structure": {"cell": {"a": 3.983, "c": 17.118}, "sites": [["Sr", "4e", 0, 0, 0.4031], ["Cu", "2a", 0, 0, 0], ["O", "4c", 0, 0.5, 0], ["Br", "4e", 0, 0, 0.1778]], "relaxed_in": "r²SCAN+U+rVV10 (U = 3 eV on Cu)", "starting_structure": "a calculated one from the Materials Project"}, "values": {"mean_charges_e": {"Sr": 1.57, "Cu": 1.06, "O": -1.32, "Br": -0.78}, "mean_basin_volumes_Å3": {"Sr": 16.8, "Cu": 10.1, "O": 12.7, "Br": 33.3}}, "ground_state": {"method": "r²SCAN+U+rVV10", "program": "our DFT code", "energy_above_hull_meV_per_atom": 0, "magnetic_order": "antiferromagnetic"}, "run_times": {"this_property": ["Our DFT code, r²SCAN+U+rVV10 single point with Bader charges (14 atoms, 160 k-points, spin-polarised): 65 s on 16 vCPUs (AMD EPYC)."]}}